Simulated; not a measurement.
{"formula": "ScZr3Mn8", "space_group": "Cm", "property": "plasma frequency and Fermi velocity", "method": {"name": "r²SCAN", "program": "The DFT code and BoltzTraP2 26.3.1", "known_error": "In our tests on 28 metals, its plasma frequencies missed the measured ones by 13% in the median and were mostly too high, most of all in the magnets Fe and FeSn, at 1.7 and 2.6 times the measured."}, "notes": ["BoltzTraP2 interpolated the bands from 295 irreducible k-points. The sums over the Fermi surface are at 300 K, without spin–orbit coupling. The plasma frequency is Drude's, unscreened. All electrons are taken to have one mean free path λ, which isn't calculated. Correlations that make electrons heavier are left out.", "These are the figures of the magnetic order that is given, and can change much with that order.", "The remaining notes are on the crystal's structure and ground state.", "r²SCAN can give a metal moments that are too large, or that the real one lacks, and can choose the wrong order.", "r²SCAN's large moments on Mn made several metals' volumes over 5% too large in our tests."], "structure": {"cell": {"a": 8.902, "b": 5.274, "c": 9.048, "beta": 109.49}, "sites": [["Sc", "2a", 0, 0, 0], ["Zr", "2a", 0.1223, 0, 0.3789], ["Zr", "2a", 0.4944, 0, 0.4992], ["Zr", "2a", 0.6175, 0, 0.8752], ["Mn", "2a", 0.0431, 0, 0.6897], ["Mn", "2a", 0.3087, 0, 0.9386], ["Mn", "2a", 0.5754, 0, 0.1869], ["Mn", "2a", 0.8075, 0, 0.4375], ["Mn", "4b", 0.2946, 0.2498, 0.6902], ["Mn", "4b", 0.3253, 0.2509, 0.1857]], "relaxed_in": "r²SCAN", "starting_structure": "a calculated one from the Alexandria database"}, "values": {"plasma_frequency_eV": 2.04, "rms_fermi_velocity_1e5_m_per_s": 1.97, "resistivity_times_mean_free_path_1e-16_ohm_m2": 24.9, "lowest_plasma_frequency_eV": 1.68, "highest_plasma_frequency_eV": 2.38, "resistivity_times_mean_free_path_along_best_axis_1e-16_ohm_m2": 19.0, "resistivity_times_mean_free_path_along_worst_axis_1e-16_ohm_m2": 35.7, "spin_polarisation_of_current_percent": 32}, "ground_state": {"method": "r²SCAN", "program": "dft", "energy_above_hull_meV_per_atom": 27, "magnetic_order": "ferrimagnetic"}, "notes_on_the_results": {"notes": ["The plasma frequency is 2.38 eV along b, 2.01 at 14° from the normal to the ab plane and 1.68 at 14° from a, with a root mean square of 2.04.", "The resistivity times λ is 19.0 × 10⁻¹⁶ Ω m² along b, 24.9 at 15° from the normal to the ab plane and 35.7 at 15° from a, with a harmonic mean of 24.9.", "The mean plasma frequency is 1.66 eV for the majority spin and 1.19 eV for the minority spin, which add in squares. In these sums the two spins have 0.46 and 0.23 states per eV and atom, with root-mean-square velocities of 1.95 and 2.00 × 10⁵ m/s. With one relaxation time, the current's spin polarisation is 32%, in favour of the majority spin.", "The remaining notes are on the crystal's structure and ground state.", "The crystal's relaxation began in space group R3m with 12 atoms in the primitive cell, and didn't keep that symmetry."]}, "run_times": {"this_property": ["r²SCAN single point with band energies, 3 runs (12 atoms, 500 k-points, spin-polarised): from 63 s (bands at 115 k-points) to 1.9 min (bands at 320 k-points) on 16 vCPUs (AMD EPYC), summing to 4.4 min.", "BoltzTraP2, band interpolation and Boltzmann transport, 2 runs (12 atoms, 18 bands): 6 s (115 irreducible k-points) and 6 s (295 irreducible k-points) on 4 vCPUs (AMD EPYC).", "Together these used 71 vCPU-minutes."]}}